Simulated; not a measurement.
{"formula": "KLuCr2O8", "space_group": "P-3m1", "property": "electric field gradients and quadrupole couplings", "method": {"name": "r²SCAN", "program": "dft", "known_error": "In our tests on 74 crystals, 83 quadrupole couplings of various elements lay typically 10% from the measured ones, and within 25% four times in five, though small ones can be far off."}, "notes": ["The gradients are for atoms at rest. Vzz is the tensor's principal value of largest size. A coupling is the size of eQVzz/h, for the isotope's tabulated quadrupole moment Q (Stone, IAEA, INDC(NDS)-0833, 2021). A site's number counts its element's sites in the structure's order.", "Spin–orbit coupling is left out, which can move the gradients at and beside Lu. In our tests it moved some heavy elements' by next to nothing, and Bi's in Bi₂Se₃ by over half.", "The remaining notes are on the crystal's structure and ground state.", "In a chromate or an alkali metal's vanadate, the gap in r²SCAN can be too wide, as four were by 15 to 23% in our tests."], "values": {"sites": {"K": {"Vzz_1e21_V_per_m2": -1.83, "asymmetry": 0.0, "Vzz_axis": "along c", "isotope": "39K", "quadrupole_coupling_size_MHz": 2.66, "highest_NQR_line_MHz": 1.33}, "Lu": {"Vzz_1e21_V_per_m2": -10.4, "asymmetry": 0.0, "isotope": "175Lu", "quadrupole_coupling_size_MHz": 880, "highest_NQR_line_MHz": 189}, "Cr": {"Vzz_1e21_V_per_m2": -0.48, "asymmetry": 0.0, "isotope": "53Cr", "quadrupole_coupling_size_MHz": 1.73, "highest_NQR_line_MHz": 0.864}, "O1": {"Vzz_1e21_V_per_m2": 2.21, "asymmetry": 0.0, "isotope": "17O", "quadrupole_coupling_size_MHz": 1.37, "highest_NQR_line_MHz": 0.41}, "O2": {"Vzz_1e21_V_per_m2": 4.07, "asymmetry": 0.55, "isotope": "17O", "quadrupole_coupling_size_MHz": 2.52, "highest_NQR_line_MHz": 0.718}}}, "structure": {"cell": {"a": 5.651, "c": 7.383}, "sites": [["K", "1a", 0, 0, 0], ["Lu", "1b", 0, 0, 0.5], ["Cr", "2d", "1/3", "2/3", 0.2412], ["O", "2d", "1/3", "2/3", 0.0256], ["O", "6i", 0.1737, 0.8263, 0.3148]], "relaxed_in": "r²SCAN", "starting_structure": "a guess, made by putting other elements into a known structure and scaling its cell"}, "ground_state": {"method": "r²SCAN", "program": "dft", "energy_above_hull_meV_per_atom": 0, "magnetic_order": "none"}, "run_times": {"this_property": ["r²SCAN single point with electric field gradients (12 atoms, 240 k-points): 16 s on 4 vCPUs (Intel Xeon)."]}}